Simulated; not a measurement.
{"formula": "Rb5Np2O8(O2)2", "space_group": "C2/m", "property": "Mössbauer parameters", "of": {"nucleus": "237Np"}, "method": {"name": "r²SCAN", "program": "dft", "known_error": "In our tests its isomer shifts missed 6 measured ones by 6 mm/s on average, of a range of 92."}, "notes": ["The parameters are for atoms at rest. They are calculated with harder PAW data than usual. Velocities are for the γ ray of 59.54 keV. The coupling is eQVzz, for the ground level's tabulated quadrupole moment Q of +3886 mb (Stone, IAEA, INDC(NDS)-0833, 2021).", "The isomer shift is against NpAl₂, from the density at the nucleus by a straight line that is fitted to the measured shifts of 6 sites. So few sites, of which only one is in a metal, make the known error itself unsure. The one of Np(VI) was missed by 16 mm/s when it was left out of the fit. We haven't compared this nucleus's calculated couplings with measured ones.", "Spin–orbit coupling is left out, which can move the gradients at and beside Np. In our tests it moved some heavy elements' by next to nothing, and Bi's in Bi₂Se₃ by over half.", "The gradients are those of the magnetic state, whose order, uneven filling of the orbitals or slight distortion can give a site a gradient or an asymmetry that the structure's symmetry forbids.", "The remaining notes are on the crystal's structure and ground state.", "r²SCAN can give a metal moments that are too large, or that the real one lacks, and can choose the wrong order."], "caution": "The crystal's structure or ground state is in some doubt; see the notes after the results.", "values": {"sites": {"Np": {"isomer_shift_mm_per_s": -71, "quadrupole_coupling_mm_per_s": null}}}, "structure": {"cell": {"a": 12.982, "b": 9.162, "c": 6.389, "beta": 98.41}, "sites": [["Rb", "2a", 0, 0, 0], ["Rb", "4i", 0.2427, 0, 0.4481], ["Rb", "4i", 0.3696, 0, 0.9771], ["Np", "4h", 0, 0.2518, 0.5], ["O", "4i", 0.0442, 0, 0.5777], ["O", "4i", 0.4702, 0, 0.5865], ["O", "8j", 0.0886, 0.2335, 0.2883], ["O", "8j", 0.1205, 0.2708, 0.7062]], "relaxed_in": "r²SCAN", "starting_structure": "a calculated one from the Alexandria database"}, "ground_state": {"method": "r²SCAN", "program": "dft", "energy_above_hull_meV_per_atom": 137, "magnetic_order": "ferromagnetic", "kind_of_order_is_decided_in_this_method": false}, "notes_on_the_results": {"notes": ["At Np the calculation gives a quadrupole coupling eQVzz of +128.02 mm/s, from Vzz = +65.4 at 17° to its shortest bond (to O) and η = 0.52, with Vzz in 10²¹ V/m².", "No quadrupole coupling is given as a value, since the f shell may be partly filled, and this calculation can't be relied on for which of its orbitals are filled.", "No hyperfine field is given, since at Np it usually comes mostly from the 5f electrons' orbital moment, which needs spin–orbit coupling.", "The remaining notes are on the crystal's structure and ground state.", "The magnetic order is undecided, since a rougher run with opposed spins, which are slight within the atomic spheres, ended near or below parallel spins and wasn't followed up.", "The crystal's O₂ or O₃ groups have unpaired electrons, which r²SCAN spreads into a band. The superoxides of K, Rb and Cs are really insulators (Kováčik et al., 2012, arXiv:1206.1423), and this crystal may well be one too."]}, "run_times": {"this_property": ["r²SCAN single point with electric field gradients, 2 runs (19 atoms, spin-polarised, 800 eV cutoff): 3.1 min (256 k-points) and 5.0 min (512 k-points) on 16 vCPUs (Intel Xeon)."]}}